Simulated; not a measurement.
{"subject": "Segregation of Mn to the coincidence interface of Mo(110) with two sheets of graphene", "series": ["Guests at the coincidence interface of Mo(110) with two sheets of graphene, in which the guest changes", "Mn at the interfaces of Mo (bcc), in which the other material or the faces that meet changes"], "method": "Plane-wave PAW r²SCAN+rVV10, at a cutoff of 480 eV, with no spin–orbit coupling, zero-point energy or entropy. The periodic cell has 184 sites and one guest for every 1.12 nm² of the interface, 10.4 Å from its images. Its size is fixed, and its second interface, whose atoms are held, is 13.3 Å away across the Mo. The learned potential PET-OMAT proposed forms at the interface from 47 starts. r²SCAN+rVV10 relaxed 9 of those forms, mostly the likeliest to be lowest. The perfect crystal, in a cell of 128 sites, was searched likewise. The starts had the guest both on sites and in holes, and an atom that it replaces goes to the perfect crystal. A guest beside a vacancy wasn't tried, and a large one may lie lower there. Nor was it tried on the sites of the C or inside that, where it may lie lower. Relaxations ran to 0.015 eV/Å, looser than the program's default, on 4 k-points with a Gaussian smearing of 0.25 eV. Each energy is a single point on 28 k-points, at a smearing of 0.15 eV, with a search for lower electronic states, extrapolated to no smearing. In those the program solves a few k-points and interpolates to the rest, which isn't its default, and the search's trials take a coarser mesh. The other cells' meshes are about as dense. The other methods are such single points on r²SCAN+rVV10's lowest structures, scaled to their own volume of Mo: rev-vdW-DF2 (390 eV, lengths × 1.0015) and RPBE+D4 (390 eV, lengths × 0.9959). Neighbours are an element's atoms up to 1.25 times as far as its nearest. A segregation energy is a form's energy less that of the guest's lowest form in the perfect crystal, so a negative one means that the interface binds it. Whether the guest would dissolve or precipitate isn't tested.", "known_errors": "In our tests on 6 cases at interfaces, twice the area moved the lowest segregation energy by 0.04 eV on average (8% of the mean size, and at most 0.11 eV), and the change in the work of separation by 0.07 eV on average (8% of the mean size, and at most 0.18 eV). Harder searches on other potentials found a form over 0.05 eV lower, in the bulk or at the interface, in none of 20 random cases, and on the faces in 4 of 20. None of those tests had a compound wire or SiO2. ", "lab_check": "Too few measurements could be compared to pass or fail our segregation energies at interfaces. Against the only one, a loosely measured enthalpy at Al's interface with Al₂O₃, r²SCAN bound the guest too weakly, by 57% of the measured size.", "clean_interface": {"method": "r²SCAN+rVV10", "surface_cells_of_wire_and_partner": [16, 22], "angle_between_their_shortest_lattice_vectors_deg": 6.2, "wire_strain_percent": 0, "partner_principal_strains_percent": [-0.1, -2.6], "wire_thickness_A": 13.3, "partner_thickness_A": 5.9, "wire_atoms_in_a_full_layer": 16, "wire_atoms_added_at_the_interface": 0, "wires_outer_layers": [{"atoms": 16, "spacing_from_the_partners_first_layer_A": 2.43}], "pairs_across_the_interface": {"Mo-C": {"shortest_A": 2.25, "within_2.76_A": {"pairs_per_nm2": 33.1, "mean_A": 2.51}}}, "work_of_separation_J_m2": 0.99, "work_of_parting_one_layer_within_the_wire_J_m2": 6.68, "found_by": "learned potentials' searches over translations and the number of the wire's atoms, with the lowest forms relaxed in r²SCAN+rVV10. The orientation and termination were chosen, and the interface was kept sharp."}, "doubts": ["Some of these results are doubtful; see the notes after them."], "in_the_perfect_crystal": [{"form": "in place of Mo", "r²SCAN+rVV10": {"site_without_the_guest": {"neighbours": "14 Mo at a mean 2.90 Å", "Voronoi_volume_A3": 15.5}, "guest_to_neighbours_A": {"Mo": [2.74, 2.74, 2.74, 2.74, 2.74, 2.74, 2.74, 2.74, 3.11, 3.11, 3.11, 3.11, 3.11, 3.11]}, "guest_Voronoi_volume_A3": 15.6, "largest_move_of_the_host_A": 0.03, "guest_Bader_charge_e": 0.25, "guest_Hirshfeld_moment_muB": 3.31}, "rev-vdW-DF2": {"guest_Hirshfeld_moment_muB": 2.48}, "RPBE+D4": {"guest_Hirshfeld_moment_muB": 2.55}}], "at_the_interface": [{"form": "in place of Mo, 1.2 Å from the plane", "such_places_per_nm2": 0.89, "r²SCAN+rVV10": {"site_without_the_guest": {"neighbours": "10 Mo at a mean 2.86 Å and 9 C at a mean 3.31 Å", "Voronoi_volume_A3": 16.4}, "guest_to_neighbours_A": {"Mo": [2.69, 2.7, 2.75, 2.75, 2.77, 2.79, 3.04, 3.07, 3.1, 3.11], "C": [3.05, 3.08, 3.14, 3.25, 3.3, 3.44, 3.55, 3.56, 3.69]}, "guest_Voronoi_volume_A3": 16.9, "largest_move_of_the_host_A": 0.09, "guest_Bader_charge_e": 0.34, "guest_Hirshfeld_moment_muB": 3.74, "segregation_energy_eV": -0.63}, "RPBE+D4": {"guest_Hirshfeld_moment_muB": 3.25}}, {"form": "in place of Mo, 1.2 Å from the plane (the roomiest site)", "such_places_per_nm2": 0.89, "r²SCAN+rVV10": {"site_without_the_guest": {"neighbours": "10 Mo at a mean 2.86 Å and 10 C at a mean 3.43 Å", "Voronoi_volume_A3": 16.6}, "guest_to_neighbours_A": {"Mo": [2.69, 2.69, 2.75, 2.76, 2.76, 2.79, 3.04, 3.05, 3.11, 3.13], "C": [3.14, 3.17, 3.17, 3.21, 3.37, 3.38, 3.66, 3.69, 3.71, 3.72]}, "guest_Voronoi_volume_A3": 17.0, "largest_move_of_the_host_A": 0.07, "guest_Bader_charge_e": 0.33, "guest_Hirshfeld_moment_muB": 3.72, "segregation_energy_eV": -0.61}}, {"form": "in place of Mo, 1.3 Å from the plane", "such_places_per_nm2": 0.89, "r²SCAN+rVV10": {"site_without_the_guest": {"neighbours": "4 C at a mean 2.54 Å and 10 Mo at a mean 2.87 Å", "Voronoi_volume_A3": 14.3}, "guest_to_neighbours_A": {"C": [2.18, 2.32, 2.68], "Mo": [2.67, 2.68, 2.72, 2.72, 2.73, 2.76, 3.06, 3.07, 3.1, 3.15]}, "guest_Voronoi_volume_A3": 14.0, "largest_move_of_the_host_A": 0.19, "guest_Bader_charge_e": 0.38, "guest_Hirshfeld_moment_muB": 3.11, "segregation_energy_eV": -0.6}}, {"form": "in place of Mo, 1.3 Å from the plane (the tightest site)", "such_places_per_nm2": 0.89, "r²SCAN+rVV10": {"site_without_the_guest": {"neighbours": "3 C at a mean 2.43 Å and 10 Mo at a mean 2.87 Å", "Voronoi_volume_A3": 14.2}, "guest_to_neighbours_A": {"C": [2.15, 2.3, 2.67], "Mo": [2.65, 2.71, 2.71, 2.72, 2.72, 2.73, 3.07, 3.07, 3.09, 3.19]}, "guest_Voronoi_volume_A3": 13.9, "largest_move_of_the_host_A": 0.22, "guest_Bader_charge_e": 0.39, "guest_Hirshfeld_moment_muB": 3.06, "segregation_energy_eV": -0.56}}, {"form": "in place of Mo, 1.2 Å from the plane", "such_places_per_nm2": 0.89, "r²SCAN+rVV10": {"site_without_the_guest": {"neighbours": "4 C at a mean 2.57 Å and 10 Mo at a mean 2.87 Å", "Voronoi_volume_A3": 14.5}, "guest_to_neighbours_A": {"C": [2.18, 2.41, 2.63], "Mo": [2.68, 2.7, 2.71, 2.73, 2.74, 2.76, 3.08, 3.08, 3.08, 3.17]}, "guest_Voronoi_volume_A3": 14.2, "largest_move_of_the_host_A": 0.13, "guest_Bader_charge_e": 0.38, "guest_Hirshfeld_moment_muB": 3.16, "segregation_energy_eV": -0.54}}, {"form": "in place of Mo, 1.2 Å from the plane", "such_places_per_nm2": 0.89, "r²SCAN+rVV10": {"site_without_the_guest": {"neighbours": "5 C at a mean 2.86 Å and 10 Mo at a mean 2.89 Å", "Voronoi_volume_A3": 15.6}, "guest_to_neighbours_A": {"Mo": [2.69, 2.7, 2.75, 2.76, 2.77, 2.77, 3.06, 3.09, 3.09, 3.12], "C": [2.87, 3.0, 3.01, 3.18, 3.32, 3.34, 3.43, 3.52]}, "guest_Voronoi_volume_A3": 16.5, "largest_move_of_the_host_A": 0.27, "guest_Bader_charge_e": 0.35, "guest_Hirshfeld_moment_muB": 3.71, "segregation_energy_eV": -0.52}}], "lowest_form": {"segregation_energy_eV": {"r²SCAN+rVV10": -0.63, "RPBE+D4": -0.41}, "agreement": "The methods agree on the sign. In r²SCAN+rVV10 and RPBE+D4 the interface binds the guest. They span 0.22 eV, or 35% of the largest."}, "cohesion": {"method": "The cell is parted between its two materials by 13 Å of vacuum, with a dipole correction, and relaxed. The change in the work of separation is the guest's energy on the faces less that in its lowest form at the interface (Rice and Wang's measure), so a positive one strengthens it and a negative one embrittles it. This is ideal brittle parting, with no plasticity, and it matters only as far as the guest gathers there. r²SCAN+rVV10 relaxed 5 of the potential's forms on the faces. The two materials stay joined at the cell's second interface.", "lab_check": "This sort missed its lab check, of the sign of a guest's effect on adhesion. With the guest in the lowest form that counted on either face, r²SCAN (in some cases r²SCAN+rVV10) had the right sign in 12 of 13 cases where it lowers a measured adhesion, and in 6 of 11 where it raises one (3 of 11 before we found values on oxides' faces unsound, and stopped counting them). With the guest kept on the wire's face those were 9 of 13 and 9 of 11. Most of the measurements are loose, and a bare face can be far more reactive than a real one.", "doubts": ["Some of these results are doubtful; see the notes after them."], "with_the_guest_on_the_face_of_the_wire": {"form": "in place of Mo, in the outermost plane of the face of Mo", "r²SCAN+rVV10": {"site_without_the_guest": {"neighbours": "10 Mo at a mean 2.86 Å"}, "guest_to_neighbours_A": {"Mo": [2.77, 2.77, 2.79, 2.79, 2.8, 2.8, 3.11, 3.11, 3.13, 3.13]}, "largest_move_of_the_host_A": 0.28, "guest_Bader_charge_e": 0.24, "guest_Hirshfeld_moment_muB": 3.95, "change_in_work_function_eV": 0.0, "segregation_energy_eV": -0.69}, "rev-vdW-DF2": {"guest_Hirshfeld_moment_muB": 3.46}, "RPBE+D4": {"guest_Hirshfeld_moment_muB": 3.5}, "change_in_work_of_separation_eV_per_guest": {"r²SCAN+rVV10": -0.06, "RPBE+D4": -0.14}, "at_this_coverage": {"r²SCAN+rVV10": {"J_m2": -0.01, "percent_of_the_clean_work": -0.9}}, "agreement": "The methods agree on the sign. In r²SCAN+rVV10 and RPBE+D4 it lowers the work of separation of the interface. They span 0.08 eV, or 57% of the largest."}, "with_the_guest_on_the_face_of_the_other_material": {"form": "added, 1.9 Å beyond the outermost plane of the face of C", "r²SCAN+rVV10": {"guest_to_neighbours_A": {"C": [2.48, 2.49, 2.5, 2.5, 2.51, 2.53]}, "largest_move_of_the_host_A": 1.29, "guest_Bader_charge_e": 0.64, "guest_Hirshfeld_moment_muB": 5.49, "change_in_work_function_eV": -0.45, "segregation_energy_eV": 2.77}, "rev-vdW-DF2": {"guest_Hirshfeld_moment_muB": 5.24}, "RPBE+D4": {"guest_Hirshfeld_moment_muB": 5.27}, "change_in_work_of_separation_eV_per_guest": {"r²SCAN+rVV10": 3.4, "RPBE+D4": 3.37}, "at_this_coverage": {"r²SCAN+rVV10": {"J_m2": 0.49, "percent_of_the_clean_work": 49.2}}, "agreement": "The methods agree on the sign. In r²SCAN+rVV10 and RPBE+D4 it raises the work of this parting, which isn't the easiest. They span 0.03 eV, or 1% of the largest."}, "notes_on_the_results": {"doubts": ["The host's moves on the faces count from a stored cell, which moves by up to 0.3 Å with no guest.", "In RPBE+D4, on the faces, the program questioned a state or an energy (dispersion_reference_change)."]}}, "structure": {"about": "The lowest form at the interface, relaxed in r²SCAN+rVV10, in Å, from the guest outwards. The interface is normal to z.", "cell": [[1.815, 10.267, 0.0], [-9.982, 5.133, 0.0], [1.536, -0.864, 19.158]], "atoms": "Mn 0.00 0.00 0.00; Mo 0.90 1.31 -2.17; Mo -0.93 -1.28 -2.19; Mo 0.91 -2.60 -0.04; Mo -2.75 0.01 0.01; Mo 2.76 0.01 0.04; Mo -0.92 2.63 0.06; Mo 1.78 -1.27 -2.12; C -0.75 0.90 2.81; Mo -1.80 1.27 -2.13; C -1.15 -0.42 2.82; Mo 1.79 2.53 0.05; Mo -1.79 -2.55 0.01; C 0.62 1.20 2.83; C 1.59 0.20 2.83; C -0.19 -1.43 2.98; C 1.20 -1.13 3.02; C -1.70 1.89 2.47; C -2.49 -0.72 2.44; C 1.01 2.51 2.51; C 2.93 0.49 2.45; C -0.57 -2.75 2.75; C -3.09 1.60 2.30; C -3.49 0.26 2.30; C 2.17 -2.13 2.88; C -1.31 3.22 2.35; C -2.89 -2.05 2.25; C 0.06 3.53 2.35; C -1.91 -3.04 2.36; Mo 0.00 0.00 -4.38; Mo 3.60 1.28 -2.17; Mo 3.59 -2.54 0.04; Mo 0.01 -3.84 -2.15; Mo -0.01 3.85 -2.14; C 2.37 2.84 2.39; Mo -3.63 -1.26 -2.18; C 3.33 1.83 2.27; Mo -3.65 2.57 -0.02; C 3.91 -0.50 2.34; C 0.40 -3.75 2.79; C 3.52 -1.84 2.53; C 1.77 -3.47 2.87; Mo 0.91 -2.57 -4.39; Mo 2.72 0.00 -4.39; Mo -0.92 2.57 -4.39; Mo 4.51 -1.29 -2.17; Mo -2.74 0.02 -4.40; Mo -2.71 -3.84 -2.18; Mo 2.72 3.87 -2.13; Mo 2.72 -3.85 -2.16; Mo -4.54 -2.52 -0.07; Mo -0.93 -5.12 0.04; Mo -2.73 3.85 -2.20; Mo -4.55 1.29 -2.18; Mo 4.55 2.55 -0.03; C -2.28 4.23 2.16; C -4.08 2.60 2.24; C -4.29 -2.37 2.15; C -4.89 -0.03 2.24; Mo 1.80 2.57 -4.37; Mo -1.82 -2.56 -4.39; C -2.31 -4.39 2.18; C 0.47 4.87 2.32; Mo 1.78 -5.19 0.04; Mo -1.84 5.20 -0.05; C 4.71 2.15 2.22; C 0.01 -5.07 2.50; C 5.30 -0.19 2.20; C -3.68 3.94 2.12; C 4.50 -2.83 2.36; C 2.73 -4.46 2.61; C -5.29 -1.36 2.13; C -0.16 -0.05 5.93; C 0.24 1.28 5.93; C -1.54 -0.36 5.92; C 5.70 1.14 2.10; C 0.83 -1.05 6.04; C -0.74 2.29 5.73; Mo 3.61 -2.56 -4.38; Mo -3.64 2.57 -4.39; C -1.88 5.56 2.18; C 4.10 -4.17 2.39; C -2.51 0.65 5.77; C -1.95 -1.71 5.78; C -2.10 1.99 5.70; C 1.63 1.58 6.00; C 0.43 -2.39 5.97; C 2.23 -0.76 6.03; C 2.63 0.58 5.93; C -0.96 -2.70 5.90; C 0.97 -6.09 2.45; C -3.29 -2.00 5.41; C 2.33 -5.78 2.44; C -0.34 3.62 5.62; Mo -0.92 -1.28 -6.60; Mo 0.90 1.28 -6.60; Mo 4.52 2.57 -4.39; Mo 4.51 -5.10 -0.02; Mo 0.90 5.13 -4.38; Mo -4.54 -2.56 -4.40; Mo -4.53 5.12 -0.05; C -3.86 0.32 5.65; C 2.03 2.91 5.91; C -4.26 -1.00 5.39; C 3.22 -1.76 5.92; Mo 1.81 -1.28 -6.61; Mo -1.83 1.29 -6.61; Mo 1.80 -5.13 -4.39; Mo -1.82 5.14 -4.40; Mo -5.46 0.01 -4.40; C -3.06 3.00 5.59; C 1.43 -3.39 6.05; C 1.04 3.91 5.83; C 4.02 0.88 5.81; C -1.36 -4.04 5.74; C -1.30 4.61 5.34; C -3.68 -3.32 5.20; C 2.82 -3.09 5.97; C -2.67 4.32 5.31; C -2.88 6.57 2.06; C 3.43 3.21 5.83; C 4.42 2.22 5.66; C 5.00 -0.11 5.69; C 4.60 -1.44 5.88; Mo 0.00 3.84 -6.60; Mo -0.02 -3.85 -6.60; Mo 3.62 1.29 -6.62; Mo -3.64 -1.28 -6.62; C 1.03 -4.72 5.94; Mo 3.62 -6.40 -2.20; Mo -3.64 6.42 -2.22; C -0.37 -5.02 5.86; C -4.41 2.68 5.75; C 3.30 -6.79 2.21; C 3.80 -4.10 5.78; C -0.90 5.94 5.36; Mo 2.72 3.85 -6.62; Mo 2.72 -3.85 -6.62; Mo 4.53 -1.29 -6.63; Mo -2.73 -3.86 -6.62; Mo -2.74 3.85 -6.62; Mo -4.56 1.29 -6.62; Mo -4.55 5.14 -4.40; Mo -0.26 0.39 8.18; C 5.77 2.51 5.33; C -3.64 5.32 5.32; C 2.02 -5.72 5.86; Mo 0.62 -2.18 8.21; Mo 2.43 0.44 8.20; C 3.40 -5.43 5.68; C 5.16 -3.80 5.74; Mo -3.00 0.41 8.10; Mo -2.12 -2.13 8.12; Mo -1.21 2.96 8.11; Mo -0.01 0.00 -8.79; Mo 1.52 2.99 8.18; C -3.25 6.65 5.16; Mo 3.31 -2.12 8.19; Mo 0.90 -2.57 -8.80; Mo -0.92 2.57 -8.81; Mo -2.76 -0.01 -8.83; Mo 2.74 0.01 -8.84; Mo -1.85 -2.58 -8.83; Mo 1.82 2.57 -8.84; C 4.36 -6.42 5.38; Mo -3.93 2.99 8.09; Mo -1.23 -4.70 8.15; Mo 1.52 -4.74 8.19; Mo 5.16 0.39 8.10; Mo 4.27 2.97 8.13; Mo -4.83 -2.15 8.18; Mo 3.62 -6.42 -6.62; Mo -3.65 6.42 -6.62; Mo 3.62 -2.57 -8.87; Mo -3.64 2.57 -8.88; Mo -2.10 5.56 8.18; Mo 0.89 5.13 -8.83; Mo 4.53 2.58 -8.86; Mo -4.56 -2.58 -8.85; Mo 4.24 -4.69 8.11; Mo 1.80 -5.13 -8.84; Mo -1.82 5.12 -8.84; Mo -5.47 0.00 -8.87; Mo -4.54 5.13 -8.87"}, "notes_on_the_results": {"doubts": ["In rev-vdW-DF2, at the interface, there's no value. Another form or spin state lies over 0.05 eV below r²SCAN+rVV10's lowest there, in that method.", "In RPBE+D4, at the interface, the program questioned a state or an energy (dispersion_reference_change)."]}, "run_times": ["r²SCAN+rVV10 stresses of the perfect crystal, for its lattice, in the DFT code (1 atoms): 11 s on 16 vCPUs (AMD EPYC).", "relaxations with the learned potential PET-OMAT, which propose the guest's sites, 3 runs (128 to 184 atoms): 77 to 210 s each on 16 vCPUs (AMD EPYC, Intel Xeon).", "r²SCAN+rVV10 relaxation, 5 runs (128 to 184 atoms): 211 to 1,435 s each on 8 vCPUs (AMD EPYC, Intel Xeon).", "r²SCAN+rVV10 relaxation, 9 runs (128 to 184 atoms): 341 to 1,916 s each on 16 vCPUs (AMD EPYC, Intel Xeon).", "r²SCAN+rVV10 single point, with a search for lower electronic states, in the DFT code, 2 runs (128 to 184 atoms): 582 to 970 s each on 16 vCPUs (Intel Xeon, Intel Xeon 6975P-C).", "r²SCAN+rVV10 single point, with a search for lower electronic states, in the DFT code, 10 runs (128 to 185 atoms): 26 to 61 s each on one H100.", "rev-vdW-DF2 stresses of the perfect crystal, for its lattice, in the DFT code (1 atoms): 12 s on 16 vCPUs (AMD EPYC).", "rev-vdW-DF2 single point, with a search for lower electronic states, in the DFT code, 7 runs (128 to 185 atoms): 15 to 42 s each on one H100.", "RPBE+D4 stresses of the perfect crystal, for its lattice, in the DFT code (1 atoms): 9 s on 16 vCPUs (AMD EPYC).", "RPBE+D4 single point, with a search for lower electronic states, in the DFT code, 7 runs (128 to 185 atoms): 22 to 43 s each on one H100.", "r²SCAN+rVV10 relaxation, 12 runs (184 to 185 atoms): 22 to 68 s each on one H100."]}